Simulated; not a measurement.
{"formula": "TaNb2W", "space_group": "P2/m", "property": "electric field gradients and quadrupole couplings", "method": {"name": "r²SCAN", "program": "dft", "known_error": "In our tests on 74 crystals, 83 quadrupole couplings of various elements lay typically 10% from the measured ones, and within 25% four times in five, though small ones can be far off."}, "notes": ["The gradients are for atoms at rest. Vzz is the tensor's principal value of largest size. A coupling is the size of eQVzz/h, for the isotope's tabulated quadrupole moment Q (Stone, IAEA, INDC(NDS)-0833, 2021).", "Spin–orbit coupling is left out, which can move the gradients at and beside Ta and W. In our tests it moved some heavy elements' by next to nothing, and Bi's in Bi₂Se₃ by over half.", "We haven't compared a gradient at W with measurement, so the known error doesn't cover it."], "caution": "Some of these results are doubtful; see the notes after them.", "values": {"sites": {"Ta": {"Vzz_1e21_V_per_m2": -9.66, "asymmetry": 0.41, "isotope": "181Ta", "quadrupole_coupling_size_MHz": 740, "highest_NQR_line_MHz": 156}, "Nb": {"Vzz_1e21_V_per_m2": -3.5, "asymmetry": 0.87, "Vzz_axis": "along b", "isotope": "93Nb", "quadrupole_coupling_size_MHz": 27.1, "highest_NQR_line_MHz": 4.22}, "W": {"Vzz_1e21_V_per_m2": -5.17, "asymmetry": 0.71}}}, "structure": {"cell": {"a": 2.829, "b": 4.653, "c": 5.373, "beta": 100.77}, "sites": [["Ta", "1a", 0, 0, 0], ["Nb", "2n", 0.2609, 0.5, 0.7464], ["W", "1g", 0.5, 0, 0.5]], "relaxed_in": "r²SCAN", "starting_structure": "a calculated one from the Alexandria database"}, "ground_state": {"method": "r²SCAN", "program": "dft", "energy_above_hull_meV_per_atom": 31, "magnetic_order": "none"}, "notes_on_the_results": {"notes": ["By Löwdin's projections, Nb's d orbitals hold 4.39 electrons, and dxy + dx²−y² − (dxz + dyz)/2 − dz² is +0.01, with z along the axis of Vzz. These counts move charge from anions to cations, so they compare only between sites with like neighbours, and to about 0.03 electron. A positive imbalance makes Vzz more positive, but uneven p orbitals, which aren't counted, often outweigh it.", "At Ta and W, a coarser mesh of k-points may change the gradient by up to a quarter, or by 0.04 × 10²¹ V/m² where it is small.", "Where the asymmetry is near 1, Vzz's sign and axis say little.", "The remaining notes are on the crystal's structure and ground state.", "Another structure of this formula, one from OQMD in space group F-43m, lies 11 meV per atom below the crystal."]}, "run_times": {"this_property": ["r²SCAN single point with electric field gradients, 2 runs (4 atoms): 10 s (5,808 k-points) and 26 s (13,872 k-points) on 16 vCPUs (AMD EPYC).", "r²SCAN single point (4 atoms, 2,800 k-points): 11 s on 16 vCPUs (AMD EPYC).", "Together these used 13 vCPU-minutes."]}}